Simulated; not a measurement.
{"formula": "Ni2IrCu", "space_group": "P4/mmm", "property": "magnetocrystalline anisotropy and orbital moments", "method": {"name": "r²SCAN with spin–orbit coupling, in the projected form, by second variation, summed by tetrahedra", "program": "dft", "known_error": "On 20 ferromagnetic metals in our tests, given their measured structures and orders, it had the measured easy direction for 16 and the anisotropy constant within a factor of two for 10, but another order can reverse its sign. r²SCAN has no unique form for spins that can tilt. On 60 random magnets with small cells, in the DFT code but with smearing, older PAW data and coarser k-meshes, the spin–orbit part in its multicollinear form, which we trust less, differed from the projected form's by a median of 21%, and had the other sign for 6. In the projected form, second variation came within 10% of self-consistent runs for 56 of the 58 of those that had both."}, "notes": ["With so heavy an element, second variation can be a third off a self-consistent result.", "The anisotropy is for 0 K, and includes the dipolar energy. We haven't tested the orbital moments against measurements.", "The remaining notes are on the crystal's structure and ground state.", "r²SCAN can give a metal moments that are too large, or that the real one lacks, and can choose the wrong order."], "values": {"anisotropy_constant_MJ_per_m3": -7.33, "anisotropy_energy_meV_per_magnetic_atom": -0.72, "easy_plane_at_right_angles_to": "c", "direction_is_clear_of_the_k_point_error": true, "orbital_moments_μB": {"spins along c": {"Ni": 0.035, "Ir": 0.082}, "spins along a": {"Ni": 0.02, "Ir": 0.054}}}, "structure": {"cell": {"a": 2.621, "c": 6.879}, "sites": [["Ni", "2g", 0, 0, 0.2579], ["Ir", "1c", 0.5, 0.5, 0], ["Cu", "1d", 0.5, 0.5, 0.5]], "relaxed_in": "r²SCAN", "starting_structure": "a calculated one from the Alexandria database"}, "ground_state": {"method": "r²SCAN", "program": "dft", "energy_above_hull_meV_per_atom": 61, "magnetic_order": "antiferromagnetic"}, "notes_on_the_results": {"notes": ["In the calculated order, spins are parallel out to 2.62 Å, and opposed in all of the Ni–Ni pairs at 3.33 Å and in none at 3.55 Å. The real crystal's pattern can be another.", "Spin–orbit coupling is added to the collinear state by second variation. In r²SCAN the spin moments within atomic spheres are Ni ±0.64, Ir ±0.56 μB. The magnetic atoms are taken to be those of Ni and Ir.", "The spins lie in the plane at right angles to c. Along c they cost 0.72 meV per magnetic atom more, so K = −7.33 MJ/m³, to within about 0.61 from the k-points and how they are summed.", "In meV per magnetic atom, the energy along a less that along c is made of −0.59 from spin–orbit coupling in second variation with smearing, −0.12 from removing the smearing and −0.01 from the dipolar fields between the atoms (without a sample's shape). Half the change in each element's spin–orbit energy is Ni −0.19, Ir −0.27, Cu +0.00. That splits what two elements cause together equally between them, and would add up to the first part if second order were exact.", "Orbital moments are means over a site's atoms, projected on orthogonalised (Löwdin) atomic orbitals, in second variation, and positive where parallel to the atom's spin.", "The dipolar part is summed over the spin density of the run without spin–orbit coupling. It leaves out each atom's field on itself, taking an atom to be all the points that lie nearest to it.", "In its projected form, r²SCAN sees the spin density only along the direction that is being tested, so a tilt of the spins away from that direction has no exchange field.", "The finest k-mesh has 10,800 points. The directions' energies are summed on it by tetrahedra, which have no smearing but converge more slowly with the k-mesh. The density, the spin and orbital moments and the elements' shares have a Gaussian smearing of 0.1 eV. The PAW data and the cutoff, of 627 eV, are the defaults of the DFT code."]}, "run_times": {"this_property": ["r²SCAN single point (8 atoms, 400 k-points, spin-polarised): 34 s on 4 vCPUs (Intel Xeon).", "NumPy and SciPy, dipolar sum over the spin density: 5 s on 4 vCPUs (Intel Xeon).", "r²SCAN single point with force-theorem magnetic anisotropy, continued from the converged state, 2 runs (8 atoms, 400 k-points, spin-polarised): 4.5 min (3,200-point k-mesh for the non-self-consistent bands) and 9.7 min (10,800-point k-mesh for the non-self-consistent bands) on 4 vCPUs (Intel Xeon).", "Together these used 59 vCPU-minutes."]}}